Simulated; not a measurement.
{"formula": "Mo3Co2N", "space_group": "P4_132", "property": "plasma frequency and Fermi velocity", "method": {"name": "r²SCAN", "program": "The DFT code and BoltzTraP2 26.3.1", "known_error": "In our tests on 28 metals, its plasma frequencies missed the measured ones by 13% in the median and were mostly too high, most of all in the magnets Fe and FeSn, at 1.7 and 2.6 times the measured."}, "notes": ["BoltzTraP2 interpolated the bands from 204 irreducible k-points. The sums over the Fermi surface are at 300 K, without spin–orbit coupling. The plasma frequency is Drude's, unscreened. All electrons are taken to have one mean free path λ, which isn't calculated. Correlations that make electrons heavier are left out.", "These are the figures of the magnetic order that is given, and can change much with that order.", "The remaining notes are on the crystal's structure and ground state.", "r²SCAN can give a metal moments that are too large, or that the real one lacks, and can choose the wrong order.", "r²SCAN puts the magnetic metals Cr, Fe and Co too low in energy beside many of their compounds, so this crystal's energy above the hull may be too high."], "values": {"plasma_frequency_eV": 1.7, "rms_fermi_velocity_1e5_m_per_s": 1.42, "resistivity_times_mean_free_path_1e-16_ohm_m2": 27.0, "spin_polarisation_of_current_percent": -10}, "structure": {"cell": {"a": 6.636}, "sites": [["Mo", "12d", 0.125, 0.2028, 0.4528], ["Co", "8c", 0.071, 0.071, 0.071], ["N", "4a", 0.375, 0.375, 0.375]], "relaxed_in": "r²SCAN", "starting_structure": "a measured one from the Crystallography Open Database"}, "ground_state": {"method": "r²SCAN", "program": "dft", "energy_above_hull_meV_per_atom": 35, "magnetic_order": "ferromagnetic"}, "notes_on_the_results": {"notes": ["The mean plasma frequency is 1.14 eV for the majority spin and 1.26 eV for the minority spin, which add in squares. In these sums the two spins have 0.16 and 0.51 states per eV and atom, with root-mean-square velocities of 1.97 and 1.20 × 10⁵ m/s. With one relaxation time, the current's spin polarisation is 10%, in favour of the minority spin."]}, "run_times": {"this_property": ["r²SCAN single point with band energies, 10 runs (24 atoms, 432 k-points, spin-polarised): from 43 s (bands at 19 k-points) to 3.0 min (bands at 160 k-points) on 16 vCPUs (AMD EPYC), summing to 16 min.", "BoltzTraP2, band interpolation and Boltzmann transport, 4 runs (24 atoms, 26 bands): from 4 s (40 irreducible k-points) to 6 s (204 irreducible k-points) on 4 vCPUs (AMD EPYC), summing to 19 s.", "Together these used 4.3 vCPU-hours."]}}